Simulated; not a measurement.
{"formula": "Ti5In2Sn", "space_group": "I4/mmm", "property": "surface energy and work function", "of": {"face": "(1 0 1)", "termination": "half a plane of Sn, with Ti at 0.49 Å beneath it as cut"}, "method": {"name": "r²SCAN on a slab", "program": "dft"}, "notes": ["The cut leaves half of one plane on each side, and a face that ends in a whole plane can have very different values.", "The cut breaks 16.3 Ti–Sn (2.94 to 2.95 Å), 16.3 Ti–Ti (2.94 to 2.95 Å), 10.9 Ti–In (3.03 to 3.06 Å) and 5.4 In–In (2.95 Å) bonds per nm², for the two new faces together.", "The slab is bare and stoichiometric. A learned potential (PET-OMat) chose its cut and starting positions, from which r²SCAN relaxed it.", "The values leave out spin–orbit coupling."], "caution": "Some of these results are doubtful; see the notes after them.", "structure": {"cell": {"a": 4.167, "c": 17.163}, "sites": [["Ti", "2a", 0, 0, 0], ["Ti", "8g", 0, 0.5, 0.1207], ["In", "4e", 0, 0, 0.2487], ["Sn", "2b", 0, 0, 0.5]], "relaxed_in": "r²SCAN", "starting_structure": "a calculated one from the Alexandria database", "slab": {"atoms": 96, "thickness_A": 12.1, "surface_cell": {"a": 8.33, "b": 17.66, "gamma": 90.0}}}, "values": {"surface_energy_J_per_m2": null, "work_function_eV": null}, "ground_state": {"method": "r²SCAN", "program": "dft", "energy_above_hull_meV_per_atom": 8, "magnetic_order": "antiferromagnetic"}, "notes_on_the_results": {"notes": ["The slab, or the cell that it's set against, may not have kept the crystal's state of spins and orbitals. So its figures are unreliable, and none is given as a value.", "The remaining notes are on the crystal's structure and ground state.", "DFT often gives a metal weak moments that the real one lacks, so this one's may not be real."], "on_the_method": {"known_error": "None applies, since it gives no value."}}, "run_times": {"this_property": ["The learned potential PET-OMat, first guess at the structure, which DFT may not use (16 atoms): 9 s on 4 vCPUs (AMD EPYC).", "The learned potential PET-OMat, screening and relaxations of candidate slabs, 3 runs (at most 96 atoms): from 30 s (1 face) to 5.1 min (13 faces) on 16 vCPUs (AMD EPYC), summing to 7.1 min.", "r²SCAN relaxation in a fixed cell, 3 runs (spin-polarised, cell with vacuum): from 44 s (16 atoms, 81 k-points, 4 steps) to 37 min (48 atoms, 27 k-points, 8 steps) on 16 vCPUs, summing to 43 min.", "r²SCAN relaxation in a fixed cell (96 atoms, 15 k-points, spin-polarised, cell with vacuum, 7 steps): 23 min on 32 vCPUs (Intel Xeon).", "r²SCAN single point, 7 runs (spin-polarised): from 46 s (16 atoms, 676 k-points) to 13 min (16 atoms, 810 k-points) on 16 vCPUs, summing to 34 min.", "r²SCAN single point (96 atoms, 28 k-points, spin-polarised, cell with vacuum): 15 min on 32 vCPUs (Intel Xeon).", "Together these used 43 vCPU-hours.", "These runs were for 4 cuts of its faces together."]}}